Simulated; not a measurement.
{"formula": "NbMn2Rh3", "space_group": "Cmmm", "property": "relaxed structure and formation energy", "method": {"name": "r²SCAN", "program": "dft", "known_error": "On magnetic metals in our tests, it missed measured formation enthalpies by 0.08 eV per atom and volumes by 2% on average. Its competing phases and elements may have used any of our builds. Put on one zero, their energies agreed within 0.13 meV per atom in nine of ten, but about one magnetic run in fifty ended in another state."}, "notes": ["A learned potential took the relaxation's first steps, and DFT finished it. No distortion of lower symmetry was looked for, except any that an order of spins or orbitals brings, so the crystal may be unstable against one.", "The hull is built from a list of measured and predicted phases of these elements, in the same method. Most of those were relaxed by a learned potential and then loosely by DFT, which in a few left the potential's cell as it was.", "In our tests the cohesive energies of 22 transition metals missed by 0.4 eV per atom on average, and a compound carries its elements' errors in proportion.", "The states at the Fermi level are averaged over about 0.1 eV.", "A label such as Mn1 counts that element's sites, in the structure's order.", "The formation energy is relative to bcc Nb, antiferromagnetic δ-Mn (lower in r²SCAN than its usual form) and fcc Rh.", "Our list of phases has no other structure of this formula, so none was compared.", "r²SCAN can give a metal moments that are too large, or that the real one lacks, and can choose the wrong order.", "r²SCAN's large moments on Mn made several metals' volumes over 5% too large in our tests."], "values": {"formation_energy_eV_per_atom": -0.508, "energy_above_hull_meV_per_atom": 0, "cohesive_energy_eV_per_atom": 5.38, "band_gap_eV": 0.0, "states_at_fermi_level_per_eV_per_atom": 0.46, "unenhanced_sommerfeld_coefficient_mJ_per_K2_per_mol_of_atoms": 1.08, "density_g_per_cm3": 9.54, "volume_Å3_per_atom": 14.83, "magnetic_order": "ferromagnetic", "kind_of_order_is_decided_in_this_method": true, "net_moment_μB_per_formula_unit": 9.77, "dimensions_of_bonding": 3, "is_polar": false, "nearest_neighbours_Å": {"Nb–Rh": 2.62, "Mn–Rh": 2.66}, "neighbours": {"Nb": "8 Rh (2 at 2.62, 4 at 2.67 and 2 at 2.72 Å), 4 Mn (2 at 3.05 and 2 at 3.07 Å) and 2 Nb at 3.23 Å", "Mn1": "8 Rh at 2.69 Å, 4 Nb at 3.05 Å and 2 Mn at 3.07 Å", "Mn2": "8 Rh (4 at 2.67 and 4 at 2.71 Å) and 6 Mn (2 at 3.07 and 4 at 3.12 Å)", "Mn3": "8 Rh (2 at 2.66, 2 at 2.68 and 4 at 2.69 Å), 2 Nb at 3.07 Å and 4 Mn (2 at 3.09 and 2 at 3.12 Å)", "Rh1": "2 Nb at 2.62 Å, 6 Mn (2 at 2.67, 2 at 2.68 and 2 at 2.69 Å) and 6 Rh (1 at 3.03, 1 at 3.12 and 4 at 3.13 Å)", "Rh2": "5 Mn (1 at 2.66, 3 at 2.69 and 1 at 2.71 Å), 3 Nb (2 at 2.67 and 1 at 2.72 Å) and 6 Rh at 3.03 to 3.13 Å"}, "lowest_mixture_of_other_formulas": [{"formula": "Mn2Rh", "space_group": "Cmcm", "share_of_atoms": 0.5, "formation_energy_eV_per_atom": -0.39, "structure_is_from": "Alexandria"}, {"formula": "NbRh3", "space_group": "P6_3/mmc", "share_of_atoms": 0.4, "formation_energy_eV_per_atom": -0.582, "structure_is_from": "the Materials Project"}, {"formula": "Nb2Rh", "space_group": "P4_2/mnm", "share_of_atoms": 0.1, "formation_energy_eV_per_atom": -0.365, "structure_is_from": "Alexandria"}], "energy_above_that_mixture_meV_per_atom": -44}, "structure": {"cell": {"a": 4.397, "b": 13.175, "c": 6.145}, "sites": [["Nb", "4i", 0, 0.34, 0], ["Mn", "2a", 0, 0, 0], ["Mn", "2d", 0, 0, 0.5], ["Mn", "4j", 0, 0.3324, 0.5], ["Rh", "4l", 0, 0.5, 0.2536], ["Rh", "8n", 0, 0.1687, 0.2467]], "relaxed_in": "r²SCAN", "before_relaxation": {"source": "a calculated one from the Alexandria database", "space_group": "Cmmm", "cell": {"a": 4.432, "b": 13.276, "c": 6.123}, "sites": [["Nb", "4i", 0, 0.3395, 0], ["Mn", "2a", 0, 0, 0], ["Mn", "2d", 0, 0, 0.5], ["Mn", "4j", 0, 0.3323, 0.5], ["Rh", "4l", 0, 0.5, 0.2553], ["Rh", "8n", 0, 0.168, 0.2503]]}}, "run_times": {"relaxation_and_ground_state": ["The learned potential PET-OMat, first guess at the structure, which DFT may not use (12 atoms): 7 s on 4 vCPUs (AMD EPYC).", "r²SCAN single point, 7 runs (12 atoms, spin-polarised): from 18 s (48 k-points) to 45 s (200 k-points, light settings) on 4 vCPUs (Intel Xeon), summing to 4.0 min.", "r²SCAN single point, 17 runs (spin-polarised): from 20 s (24 atoms, 100 k-points, light settings) to 2.1 min (24 atoms, 288 k-points) on 16 vCPUs (Intel Xeon), summing to 11 min.", "r²SCAN relaxation, 4 runs (spin-polarised): from 33 s (12 atoms, 216 k-points, 6 steps) to 2.1 min (24 atoms, 96 k-points, 8 steps) on 16 vCPUs (Intel Xeon), summing to 5.5 min.", "r²SCAN single point with band energies (12 atoms, 576 k-points, bands at 204 k-points, spin-polarised): 44 s on 16 vCPUs (Intel Xeon).", "Together these used 4.8 vCPU-hours."]}}